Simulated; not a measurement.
{"material": "amorphous Al₅₇Ca₄₃ oxynitride with 13% N", "family": "silicate glasses and oxynitrides", "design": {"base": "Al", "second": "Ca", "second_percent": 43, "third": null, "third_percent": 0, "fourth": null, "fourth_percent": 0, "nitrogen": 13}, "nominal_atomic_percent": {"Al": 25.83, "Ca": 19.49, "N": 7.11, "O": 47.57}, "method": "The learned potential PET-MAD-S 1.6 cooled 6 melts of about 98 atoms (starting temperature 3300 to 3800 K) at 73 to 83 K/ps, with its pressure corrected to DFT's, to 45% of their starting temperature, and then to 300 K in a few ps. r²SCAN+rVV10 then relaxed each glass's atoms and volume at 0 K. Springs kept the hot anions from pairing. So fast a quench leaves more disorder than a real glass has, and the composition may really crystallise or unmix. VASP then calculated the cells in r²SCAN+rVV10 at one k-point, without spin. A cell counts as relaxed if no force is over 0.15 eV/Å. A learned potential proposes how the ions follow a strain or a field, and directions in which it slides are pinned. That can leave one cell's modulus a fifth too high. The moduli are Voigt's averages, an upper bound. Neighbours are counted within 1.32 times the cation's usual distance to its three nearest anions, and their means are over the cations. The mean bond length averages each kind of bond's median. The formation energy is from the elements' crystals and molecules, whose runs had their own cutoff and k-meshes, with no correction. The electrons' responses are plain r²SCAN's. The spectrum is of independent electrons on a finer mesh, with the empty bands raised by HSE06's shift. Tauc's line is fitted where α is 30,000 to 200,000 per cm, and no gap is given where it ends well below the cells' lowest transitions. The index is at 633 nm, from ε∞ in a finite field, with that spectrum's dispersion.", "check_against_measurements": {"summary": "Against measurements on dense films and bulk glasses of oxides and oxynitrides, this method's mean error, and its root-mean-square error in a change, were: density 1% low and 5% (45 cases); Young's modulus 18% low and 21% (29 cases); index 1% high and 3% (34 cases); dielectric constant κ 3% low and 37% (76 cases); Tauc gap 13% low and 23% (31 cases, and 1 with no value). Over amorphous materials of all sorts, they were 1% high and 2% for 50 bond lengths, and 1% high and 13% for 53 coordination numbers. No formation energy or thermal conductivity was compared.", "properties": {"density": {"bar": "met", "least_change_taken_as_resolved": "12%"}, "Young's modulus": {"bar": "missed, with an error in a change of 21% (23% among films), against a bar of 11% and 64% for predicting no change", "least_change_taken_as_resolved": "26%"}, "refractive index": {"bar": "missed, with an error in a change of 4.1% among films, against a bar of 3.5% and 19% for predicting no change", "least_change_taken_as_resolved": "7%"}, "dielectric constant κ": {"bar": "missed, with an error in a change of 37% (45% among films), against a bar of 15% and 90% for predicting no change", "least_change_taken_as_resolved": "45%"}, "Tauc gap": {"bar": "missed, with an error in a change of 23%, against a bar of 9% and 39% for predicting no change", "least_change_taken_as_resolved": "26%"}, "mean bond length": {"bar": "missed, with an error in a change of 2.7% among films, against a bar of 2% and 22% for predicting no change", "least_change_taken_as_resolved": "4%"}, "mean coordination number": {"bar": "missed, with an error in a change of 13% (15% among films), against a bar of 10% and 69% for predicting no change", "least_change_taken_as_resolved": "17%"}}}, "density_g_per_cm3": {"mean": 2.96, "standard_error": 0.013, "cells": 6}, "youngs_modulus_gpa": {"mean": 106.187, "standard_error": 3.728, "cells": 6}, "refractive_index": {"mean": 1.77, "standard_error": 0.006, "cells": 4}, "static_dielectric_constant": {"mean": 10.673, "standard_error": 0.249, "cells": 4}, "tauc_gap_ev": {"mean": 4.57, "standard_error": 0.032, "cells": 4}, "mean_coordination": {"mean": 4.816, "standard_error": 0.043, "cells": 6}, "mean_bond_length_angstrom": {"mean": 2.103, "standard_error": 0.007, "cells": 6}, "formation_energy_ev_per_atom": {"mean": -2.994, "standard_error": 0.006, "cells": 6}, "reuss_lower_bound_on_youngs_modulus_gpa": 96.277, "neighbours": {"Al": {"N": {"number": 0.757, "median_distance_angstrom": 1.854}, "O": {"number": 3.316, "median_distance_angstrom": 1.776}}, "Ca": {"N": {"number": 0.678, "median_distance_angstrom": 2.535}, "O": {"number": 5.122, "median_distance_angstrom": 2.375}}, "N": {"Al": {"number": 2.738, "median_distance_angstrom": 1.854}, "Ca": {"number": 1.857, "median_distance_angstrom": 2.535}}, "O": {"Al": {"number": 1.8, "median_distance_angstrom": 1.776}, "Ca": {"number": 2.104, "median_distance_angstrom": 2.375}}}, "spectrum": {"note": "Near and below the gap it includes the defect states that so fast a quench leaves.", "photon_energy_ev": [3.6, 4.1, 4.6, 5.1, 5.6, 6.1, 6.6, 7.1, 7.6], "epsilon_2": [0.001, 0.021, 0.068, 0.142, 0.322, 0.617, 0.919, 1.431, 1.891]}, "notes_on_the_results": {"remarks": ["HSE06's highest filled and lowest empty levels at Γ, which may be a defect's, lie 3.85, 3.63, 3.93, 3.88 eV apart in the cells. It puts the six levels on each side of the gap 1.00 eV further apart, on average, than r²SCAN does.", "Tauc's line is fitted to the cells' mean r²SCAN spectrum of independent electrons, raised by that much, where α is 30,000 to 200,000 cm⁻¹. α first reaches 10,000 cm⁻¹ at 4.70 eV and 100,000 cm⁻¹ at 6.20 eV.", "The cells' own indices are 1.776, 1.771, 1.781, 1.754, and those cells' mean density is 2.967 g/cm³."]}, "run_times": ["melt and quench on the learned potential PET-MAD-S 1.6 (with VASP's single points, to correct its pressure), 6 runs (97 to 104 atoms): 6,125 to 9,465 s each on 4 vCPUs (AMD EPYC).", "r²SCAN+rVV10 relaxation in VASP, 6 runs (97 to 104 atoms): 218 to 1,112 s each on 16 vCPUs (AMD EPYC, Intel Xeon).", "r²SCAN response to a field in VASP, 4 runs (97 to 104 atoms): 605 to 4,109 s each on 16 vCPUs (AMD EPYC, Intel Xeon).", "r²SCAN+rVV10 force constants in VASP, 4 runs (97 to 104 atoms): 380 to 732 s each on 16 vCPUs (AMD EPYC, Intel Xeon).", "r²SCAN+rVV10 elastic constants in VASP, 6 runs (97 to 104 atoms): 780 to 1,647 s each on 16 vCPUs (AMD EPYC, Intel Xeon).", "HSE06 levels in VASP, 4 runs (97 to 104 atoms): 136 to 318 s each on 16 vCPUs (AMD EPYC, Intel Xeon).", "r²SCAN optical spectrum in VASP, 4 runs (97 to 104 atoms): 473 to 1,105 s each on 16 vCPUs (AMD EPYC, Intel Xeon)."]}